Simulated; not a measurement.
{"formula": "LiSrC3O3N3", "space_group": "C2/c", "property": "lattice thermal conductivity", "of": {"temperature_K": 600}, "method": {"name": "the phonons' Boltzmann equation with three-phonon, four-phonon and isotope scattering, and wave-like tunnelling between branches, on forces from r²SCAN", "program": "The DFT code, phono3py 4.13 and FourPhonon 1.3, with our own scripts for the force constants", "known_error": "In our test of r²SCAN near 300 K on 7 crystals with such strongly damped phonons, it was typically a factor of 1.4 from the measured value, and mostly too low."}, "notes": ["The conductivity is a mean over directions, for the perfect lattice as it is at 0 K, whether or not that survives to this temperature.", "The force constants were fitted to the forces in 70 randomly displaced supercells, with Born charges found by perturbation theory with r²SCAN.", "The strongest bonds set the cubic forces' share, which says little of a loosely held atom.", "The carriers' medians are weighted by the heat that each mode carries, and that of the free path needn't be the product of the other two. These medians follow whichever modes still carry the heat, so more scattering can raise them.", "Branches are counted from the lowest at each wavevector.", "The phonons' mesh has 90 wavevectors, and a listed mode's share of the heat is that of all its equivalent wavevectors together. The modes nearest Γ also stand for the longer waves that the mesh misses, so their shares, and those of the lowest frequencies, depend on the mesh. The four-phonon rates are sampled at random, so the lifetime and share of a mode that is scattered mostly that way can be far off.", "Tunnelling between branches is in the conductivity, and is left out of the shares of the heat and of the medians.", "Wavevectors q are in the reciprocal axes of the conventional cell.", "The remaining notes are on the crystal's structure and ground state.", "The gap in r²SCAN is typically 20 to 30% too narrow, by our tests."], "caution": "Some of these results are doubtful; see the notes after them.", "values": {"conductivity_W_per_m_K": 1.3, "conductivity_by_axis_W_per_m_K": {"a": 1.5, "b": 1.3, "c": 0.92}, "principal_conductivities_W_per_m_K": [0.92, 1.3, 1.6], "isotopically_pure_conductivity_W_per_m_K": 1.3, "conductivity_in_100_nm_grains_W_per_m_K": 1.2, "conductivity_by_axis_within_one_100_nm_grain_W_per_m_K": {"a": 1.4, "b": 1.3, "c": 0.86}, "frequency_below_which_heat_is_carried_in_100_nm_grains_cm-1": {"50%": 67, "90%": 219}, "percent_of_heat_by_the_lowest_three_branches_in_100_nm_grains": 49, "lattice_thermal_diffusivity_mm2_per_s": 0.43, "isochoric_heat_capacity_MJ_per_m3_K": 2.97, "heat_carriers": {"median_free_path_nm": 6.4, "median_speed_km_per_s": 2.7, "median_lifetime_ps": 1.9, "percent_of_heat_capacity_that_carries_half_the_heat": 0.77}, "frequency_below_which_heat_is_carried_cm-1": {"50%": 64, "90%": 196}, "percent_of_heat_by_frequency_cm-1": {"0 to 100": 78, "100 to 200": 12, "200 to 300": 2, "300 to 400": 0, "400 to 500": 2, "500 to 600": 0, "600 to 700": 0, "700 to 800": 0, "over 800": 5}, "percent_of_heat_by_branch": {"1": 22, "2": 22, "3": 7, "4": 12, "5": 7, "6": 2, "7 to 132": 28}, "modes_that_carry_the_most_heat": [{"branch": 2, "at": "q = (0, 0, 1/3)", "equivalent_wavevectors": 2, "frequency_cm-1": 23, "speed_km_per_s": 3.1, "lifetime_ps": 9.1, "percent_of_heat": 4.2}, {"branch": 4, "at": "q = (0, 0, 1/3)", "equivalent_wavevectors": 2, "frequency_cm-1": 44, "speed_km_per_s": 4.5, "lifetime_ps": 3.8, "percent_of_heat": 3.5}, {"branch": 1, "at": "q = (1/3, 0, −1/3)", "equivalent_wavevectors": 2, "frequency_cm-1": 36, "speed_km_per_s": 3.5, "lifetime_ps": 5.7, "percent_of_heat": 3.3}, {"branch": 1, "at": "q = (0, 1/5, 1/3)", "equivalent_wavevectors": 4, "frequency_cm-1": 44, "speed_km_per_s": 3.1, "lifetime_ps": 4.2, "percent_of_heat": 3.2}, {"branch": 5, "at": "q = (0, 1/5, 1/3)", "equivalent_wavevectors": 4, "frequency_cm-1": 73, "speed_km_per_s": 4.4, "lifetime_ps": 1.7, "percent_of_heat": 2.7}, {"branch": 2, "at": "q = (1/3, 1/5, −1/3)", "equivalent_wavevectors": 4, "frequency_cm-1": 51, "speed_km_per_s": 3.2, "lifetime_ps": 3.2, "percent_of_heat": 2.6}, {"branch": 2, "at": "q = (0, 1/5, 0)", "equivalent_wavevectors": 2, "frequency_cm-1": 39, "speed_km_per_s": 3.7, "lifetime_ps": 3.6, "percent_of_heat": 2.4}, {"branch": 2, "at": "q = (1/3, 0, 0)", "equivalent_wavevectors": 2, "frequency_cm-1": 39, "speed_km_per_s": 3.8, "lifetime_ps": 3.5, "percent_of_heat": 2.3}], "heat_capacity_weighted_anharmonic_linewidth_percent_of_frequency": 5.4, "that_linewidth_without_four_phonon_scattering_percent": 3.3, "cubic_forces_at_classical_thermal_displacements_percent_of_harmonic": 16, "four_phonon_percent_of_heat_carrying_phonons_scattering": 21, "tunnelling_percent_of_conductivity": 41}, "structure": {"cell": {"a": 11.679, "b": 6.806, "c": 12.407, "beta": 102.87}, "sites": [["Li", "8f", 0.1471, 0.132, 0.0729], ["Sr", "8f", 0.1691, 0.1026, 0.3439], ["C", "8f", 0.0203, 0.2126, 0.6273], ["C", "8f", 0.0786, 0.4669, 0.1518], ["C", "8f", 0.1162, 0.4617, 0.9148], ["O", "8f", 0.042, 0.0277, 0.6392], ["O", "8f", 0.164, 0.3435, 0.1784], ["O", "8f", 0.2221, 0.4758, 0.4471], ["N", "8f", 0.0324, 0.4012, 0.381], ["N", "8f", 0.093, 0.2659, 0.915], ["N", "8f", 0.1082, 0.3414, 0.6582]], "relaxed_in": "r²SCAN", "starting_structure": "a measured one from the Crystallography Open Database"}, "ground_state": {"method": "r²SCAN", "program": "dft", "energy_above_hull_meV_per_atom": 0, "magnetic_order": "none"}, "notes_on_the_results": {"notes": ["The direction of the lowest principal value lies 4° from c.", "The conductivity would be 22% higher without four-phonon scattering, and unchanged in the relaxation-time approximation.", "Our own correction for the longest sound waves, which phono3py's mesh samples poorly, gives 11% of the conductivity.", "The grains' walls are taken to scatter every phonon. The conductivity in grains includes 0.53 W/(m K) of tunnelling, which was calculated again with the walls' scattering added to the modes' widths. The values by axis within one grain include tunnelling.", "Tunnelling isn't calculated again for the mean values without four-phonon scattering and with one isotope of each element, but is held at 0.53 W/(m K).", "By the fitted force constants, the lowest optical mode at Γ is 54 cm⁻¹, moving the atoms mostly along b, with 33% of its kinetic energy on Sr, 24% on O, 21% on N and 17% on C; and the lowest mode of the waves that double the cell, at q = (0, 0, 1/2), is 28 cm⁻¹, moving the atoms mostly along b, with 40% of its kinetic energy on Sr, 22% on O, 19% on N and 16% on C. Under 40 cm⁻¹ the fit can be off by tens of cm⁻¹, and can hide a weak instability. A mode can be low because its atoms are heavy, so these shares needn't show which atom is held most loosely.", "At 600 K its phonons are strongly damped. Heat then also shifts their frequencies, which is left out, and can change the value by a third or more.", "A separate calculation of its harmonic spectrum, by frozen waves, found no imaginary mode at its own wavevectors."]}, "run_times": {"this_property": ["Drawing of randomly displaced supercells: 7 s on 4 vCPUs (Intel Xeon).", "r²SCAN single point, 68 runs: from 7 s (176 atoms, 1 k-point) to 29 s (220 atoms, 4 k-points) on 16 vCPUs, summing to 16 min.", "r²SCAN single point, 6 runs (132 atoms, 1 k-point): 15 to 17 s each on 4 vCPUs (AMD EPYC), summing to 93 s.", "r²SCAN DFPT permittivity and Born charges with their ground state (44 atoms, 24 k-points, further k-points of its own for the field's response): 39 s on 16 vCPUs (Intel Xeon).", "phono3py and FourPhonon, phonon Boltzmann transport with three-phonon scattering and randomly sampled four-phonon processes, after a fit of force constants to given forces (44 atoms, 90 three-phonon q-points): 21 min on 16 vCPUs (AMD EPYC).", "Together these used 10 vCPU-hours."]}}